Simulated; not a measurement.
{"series": "on several surfaces: MoF₆ dissociates at its bond to F", "what_changes": "the surface", "about": "These values are gathered from the members' own records, and the series may have further members that aren't given here. A pair of members is compared in the methods that have both. The methods disagree on it if two put it in opposite orders, each by more than any stated margin, and it's otherwise too close to tell if one is within that margin. Signs are counted likewise. A percentage is null where the mean size is within the margin. Agreement between methods doesn't show that they're right.", "quantities": [{"quantity": "the barrier from the lowest earlier minimum on the surface to the saddle, in eV", "methods_and_checks": [{"for": ["bare Al(111)", "bare Cu(111)", "bare Ir(111)", "bare Mo(110)", "bare Pt(111)", "bare Rh(111)", "bare Ru(0001)", "bare Ta(110)", "bare TiN(100)", "bare W(110)"], "about": "Plane-wave PAW DFT on slabs in the DFT code, with no zero-point terms. A learned potential proposed the structures, r²SCAN+rVV10 converged them, and any other method is a single point on those. This sort of step missed our check against measurements. Against 10 barriers from the gas to the dissociation of H₂, CH₄ and NH₃ on elemental metals, derived from experiments, r²SCAN+rVV10 was off by 0.34 eV on average (55% of their mean size), and too low in 9. Of 24 differences over 0.3 eV between those cases, r²SCAN+rVV10 had the right sign in 24, and was off by 0.26 eV (35%) on average. Most of the references are for a rigid face, where ours relaxes. That of H₂ on Ru is on the way in from the gas, where ours is a later saddle. No precursor was checked. RPBE has no dispersion term, so can put a state that dispersion binds, as it does a large adsorbed molecule, far too high. The methods' agreement is therefore also counted without it."}, {"for": ["bare Co(0001)"], "about": "Plane-wave PAW DFT on slabs in the DFT code, with no zero-point terms. A learned potential proposed the structures, r²SCAN+rVV10 converged them, and any other method is a single point on those. This sort of step missed our check against measurements. Against 10 barriers from the gas to the dissociation of H₂, CH₄ and NH₃ on elemental metals, derived from experiments, r²SCAN+rVV10 was off by 0.34 eV on average (55% of their mean size), and too low in 9. Of 24 differences over 0.3 eV between those cases, r²SCAN+rVV10 had the right sign in 24, and was off by 0.26 eV (35%) on average. Most of the references are for a rigid face, where ours relaxes. That of H₂ on Ru is on the way in from the gas, where ours is a later saddle. No precursor was checked. The methods' agreement is therefore also counted without them."}, {"for": ["bare monoclinic HfO₂(-111)", "bare α-Al₂O₃(0001)"], "about": "Plane-wave PAW DFT on slabs in the DFT code, with no zero-point terms. A learned potential proposed the structures, r²SCAN+rVV10 converged them, and any other method is a single point on those. This sort of step missed our check against measurements. Against 2 measured activation energies of water's and methanol's sticking on Si(001), with zero-point terms added, r²SCAN+rVV10 was off by 0.45 eV on average (123% of their mean size), and too low in each. On the same structures the error was 0.27 eV (74%) in HSE06-D3(BJ), 0.33 eV (92%) in rev-vdW-DF2, 0.15 eV (40%) in RPBE. An apparent activation energy of sticking is only a rough measure of the saddle's energy from the gas. No precursor was checked. RPBE has no dispersion term, so can put a state that dispersion binds, as it does a large adsorbed molecule, far too high. The methods' agreement is therefore also counted without it."}], "members": [{"member": "bare Al(111)", "note": "Its own record lists a doubt.", "r²SCAN+rVV10": 0.21, "rev-vdW-DF2": 0.27, "RPBE": 0.38}, {"member": "bare Co(0001)", "note": "Only a later part of the step has a saddle."}, {"member": "bare Cu(111)", "note": "Its own record lists a doubt.", "r²SCAN+rVV10": 0.81, "rev-vdW-DF2": 1.19, "RPBE": 1.74}, {"member": "bare Ir(111)", "note": "Its own record lists a doubt.", "r²SCAN+rVV10": 0.44, "rev-vdW-DF2": 0.4, "RPBE": 0.77}, {"member": "bare Mo(110)", "note": "Only a later part of the step has a saddle."}, {"member": "bare Pt(111)", "note": "The path rises with no saddle."}, {"member": "bare Rh(111)", "note": "Its own record lists a doubt.", "r²SCAN+rVV10": 0.32, "rev-vdW-DF2": 0.42, "RPBE": 1.14}, {"member": "bare Ru(0001)", "note": "Its own record lists a doubt.", "r²SCAN+rVV10": 0.05, "rev-vdW-DF2": 0.05, "RPBE": 0.04}, {"member": "bare Ta(110)", "note": "Its value was withheld."}, {"member": "bare TiN(100)", "note": "Its own record lists a doubt. The program warned of one of its states in rev-vdW-DF2 and RPBE.", "r²SCAN+rVV10": 0.71, "rev-vdW-DF2": 0.36, "RPBE": 0.83}, {"member": "bare W(110)", "note": "A path with no barrier was found."}, {"member": "bare monoclinic HfO₂(-111)", "note": "Only a later part of the step has a saddle."}, {"member": "bare α-Al₂O₃(0001)", "note": "Only a part of the step has a saddle."}], "agreement": {"margin": 0.03, "all methods but RPBE": {"on_each_member's_sign": {"agree": 6, "disagree": 0}, "on_each_pair's_order": {"agree": 12, "disagree": 2, "too_close_to_tell": 1}}, "all methods": {"on_each_member's_sign": {"agree": 6, "disagree": 0}, "on_each_pair's_order": {"agree": 12, "disagree": 3}}, "rev-vdW-DF2 against r²SCAN+rVV10": {"on_each_member's_sign": {"agree": 6, "disagree": 0}, "on_each_pair's_order": {"agree": 12, "disagree": 2, "too_close_to_tell": 1}, "mean_difference": 0.025, "mean_absolute_difference_as_percent_of_the_mean_size": 36.6, "mean_absolute_difference_in_changes_between_members_as_percent_of_their_mean_size": 76.2}, "RPBE against r²SCAN+rVV10": {"on_each_member's_sign": {"agree": 6, "disagree": 0}, "on_each_pair's_order": {"agree": 13, "disagree": 2}, "mean_difference": 0.393, "mean_absolute_difference_as_percent_of_the_mean_size": 93.7, "mean_absolute_difference_in_changes_between_members_as_percent_of_their_mean_size": 128.4}}}, {"quantity": "the largest rise on the whole way from the reactants to the products, any desorption included, in eV", "methods_and_checks": [{"for": ["bare Al(111)", "bare Cu(111)", "bare Ir(111)", "bare Mo(110)", "bare Pt(111)", "bare Rh(111)", "bare Ru(0001)", "bare Ta(110)", "bare TiN(100)", "bare W(110)"], "about": "Plane-wave PAW DFT on slabs in the DFT code, with no zero-point terms. A learned potential proposed the structures, r²SCAN+rVV10 converged them, and any other method is a single point on those. This sort of step missed our check against measurements. Against 10 barriers from the gas to the dissociation of H₂, CH₄ and NH₃ on elemental metals, derived from experiments, r²SCAN+rVV10 was off by 0.34 eV on average (55% of their mean size), and too low in 9. Of 24 differences over 0.3 eV between those cases, r²SCAN+rVV10 had the right sign in 24, and was off by 0.26 eV (35%) on average. Most of the references are for a rigid face, where ours relaxes. That of H₂ on Ru is on the way in from the gas, where ours is a later saddle. No precursor was checked. RPBE has no dispersion term, so can put a state that dispersion binds, as it does a large adsorbed molecule, far too high. The methods' agreement is therefore also counted without it."}, {"for": ["bare Co(0001)"], "about": "Plane-wave PAW DFT on slabs in the DFT code, with no zero-point terms. A learned potential proposed the structures, r²SCAN+rVV10 converged them, and any other method is a single point on those. This sort of step missed our check against measurements. Against 10 barriers from the gas to the dissociation of H₂, CH₄ and NH₃ on elemental metals, derived from experiments, r²SCAN+rVV10 was off by 0.34 eV on average (55% of their mean size), and too low in 9. Of 24 differences over 0.3 eV between those cases, r²SCAN+rVV10 had the right sign in 24, and was off by 0.26 eV (35%) on average. Most of the references are for a rigid face, where ours relaxes. That of H₂ on Ru is on the way in from the gas, where ours is a later saddle. No precursor was checked. The methods' agreement is therefore also counted without them."}, {"for": ["bare monoclinic HfO₂(-111)", "bare α-Al₂O₃(0001)"], "about": "Plane-wave PAW DFT on slabs in the DFT code, with no zero-point terms. A learned potential proposed the structures, r²SCAN+rVV10 converged them, and any other method is a single point on those. This sort of step missed our check against measurements. Against 2 measured activation energies of water's and methanol's sticking on Si(001), with zero-point terms added, r²SCAN+rVV10 was off by 0.45 eV on average (123% of their mean size), and too low in each. On the same structures the error was 0.27 eV (74%) in HSE06-D3(BJ), 0.33 eV (92%) in rev-vdW-DF2, 0.15 eV (40%) in RPBE. An apparent activation energy of sticking is only a rough measure of the saddle's energy from the gas. No precursor was checked. RPBE has no dispersion term, so can put a state that dispersion binds, as it does a large adsorbed molecule, far too high. The methods' agreement is therefore also counted without it."}], "members": [{"member": "bare Al(111)", "note": "Its own record lists a doubt.", "r²SCAN+rVV10": 0.21, "rev-vdW-DF2": 0.27, "RPBE": 0.38}, {"member": "bare Co(0001)", "note": "Only a later part of the step has a saddle."}, {"member": "bare Cu(111)", "note": "Its own record lists a doubt.", "r²SCAN+rVV10": 0.81, "rev-vdW-DF2": 1.19, "RPBE": 1.74}, {"member": "bare Ir(111)", "note": "Its own record lists a doubt.", "r²SCAN+rVV10": 0.44, "rev-vdW-DF2": 0.4, "RPBE": 1.29}, {"member": "bare Mo(110)", "note": "Only a later part of the step has a saddle."}, {"member": "bare Pt(111)", "note": "No saddle was found. Its own record lists a doubt.", "r²SCAN+rVV10": 0.78, "rev-vdW-DF2": 0.99, "RPBE": 1.71}, {"member": "bare Rh(111)", "note": "Its own record lists a doubt.", "r²SCAN+rVV10": 0.32, "rev-vdW-DF2": 0.42, "RPBE": 1.18}, {"member": "bare Ru(0001)", "note": "Its own record lists a doubt.", "r²SCAN+rVV10": 0.05, "rev-vdW-DF2": 0.05, "RPBE": 0.26}, {"member": "bare Ta(110)", "note": "Its value was withheld."}, {"member": "bare TiN(100)", "note": "Its own record lists a doubt. The program warned of one of its states in rev-vdW-DF2 and RPBE.", "r²SCAN+rVV10": 0.71, "rev-vdW-DF2": 0.36, "RPBE": 0.83}, {"member": "bare W(110)", "note": "No saddle was found. Its own record lists a doubt. Its path starts with one bond already parted, for which no saddle was located.", "r²SCAN+rVV10": 0.0}, {"member": "bare monoclinic HfO₂(-111)", "note": "Only a later part of the step has a saddle."}, {"member": "bare α-Al₂O₃(0001)", "note": "Its own record lists a doubt. One of its bonds parts where no saddle was located, so its value may be too low. Its saddle is very loose, or another motion's.", "r²SCAN+rVV10": 0.88, "HSE06-D3(BJ)": 0.87, "rev-vdW-DF2": 0.8, "RPBE": 0.93}], "agreement": {"margin": 0.03, "all methods but RPBE": {"on_each_member's_sign": {"agree": 8, "disagree": 0}, "on_each_pair's_order": {"agree": 22, "disagree": 4, "too_close_to_tell": 2}}, "all methods": {"on_each_member's_sign": {"agree": 8, "disagree": 0}, "on_each_pair's_order": {"agree": 20, "disagree": 6, "too_close_to_tell": 2}}, "rev-vdW-DF2 against r²SCAN+rVV10": {"on_each_member's_sign": {"agree": 8, "disagree": 0}, "on_each_pair's_order": {"agree": 22, "disagree": 4, "too_close_to_tell": 2}, "mean_difference": 0.035, "mean_absolute_difference_as_percent_of_the_mean_size": 29.0, "mean_absolute_difference_in_changes_between_members_as_percent_of_their_mean_size": 67.3}, "RPBE against r²SCAN+rVV10": {"on_each_member's_sign": {"agree": 8, "disagree": 0}, "on_each_pair's_order": {"agree": 21, "disagree": 6, "too_close_to_tell": 1}, "mean_difference": 0.515, "mean_absolute_difference_as_percent_of_the_mean_size": 98.1, "mean_absolute_difference_in_changes_between_members_as_percent_of_their_mean_size": 123.5}}}, {"quantity": "the saddle's energy from the gas, in eV", "methods_and_checks": [{"for": ["bare Al(111)", "bare Cu(111)", "bare Ir(111)", "bare Mo(110)", "bare Pt(111)", "bare Rh(111)", "bare Ru(0001)", "bare Ta(110)", "bare TiN(100)", "bare W(110)"], "about": "Plane-wave PAW DFT on slabs in the DFT code, with no zero-point terms. A learned potential proposed the structures, r²SCAN+rVV10 converged them, and any other method is a single point on those. This sort of step missed our check against measurements. Against 10 barriers from the gas to the dissociation of H₂, CH₄ and NH₃ on elemental metals, derived from experiments, r²SCAN+rVV10 was off by 0.34 eV on average (55% of their mean size), and too low in 9. Of 24 differences over 0.3 eV between those cases, r²SCAN+rVV10 had the right sign in 24, and was off by 0.26 eV (35%) on average. Most of the references are for a rigid face, where ours relaxes. That of H₂ on Ru is on the way in from the gas, where ours is a later saddle. No precursor was checked. RPBE has no dispersion term, so can put a state that dispersion binds, as it does a large adsorbed molecule, far too high. The methods' agreement is therefore also counted without it."}, {"for": ["bare Co(0001)"], "about": "Plane-wave PAW DFT on slabs in the DFT code, with no zero-point terms. A learned potential proposed the structures, r²SCAN+rVV10 converged them, and any other method is a single point on those. This sort of step missed our check against measurements. Against 10 barriers from the gas to the dissociation of H₂, CH₄ and NH₃ on elemental metals, derived from experiments, r²SCAN+rVV10 was off by 0.34 eV on average (55% of their mean size), and too low in 9. Of 24 differences over 0.3 eV between those cases, r²SCAN+rVV10 had the right sign in 24, and was off by 0.26 eV (35%) on average. Most of the references are for a rigid face, where ours relaxes. That of H₂ on Ru is on the way in from the gas, where ours is a later saddle. No precursor was checked. The methods' agreement is therefore also counted without them."}, {"for": ["bare monoclinic HfO₂(-111)", "bare α-Al₂O₃(0001)"], "about": "Plane-wave PAW DFT on slabs in the DFT code, with no zero-point terms. A learned potential proposed the structures, r²SCAN+rVV10 converged them, and any other method is a single point on those. This sort of step missed our check against measurements. Against 2 measured activation energies of water's and methanol's sticking on Si(001), with zero-point terms added, r²SCAN+rVV10 was off by 0.45 eV on average (123% of their mean size), and too low in each. On the same structures the error was 0.27 eV (74%) in HSE06-D3(BJ), 0.33 eV (92%) in rev-vdW-DF2, 0.15 eV (40%) in RPBE. An apparent activation energy of sticking is only a rough measure of the saddle's energy from the gas. No precursor was checked. RPBE has no dispersion term, so can put a state that dispersion binds, as it does a large adsorbed molecule, far too high. The methods' agreement is therefore also counted without it."}], "members": [{"member": "bare Al(111)", "note": "Its own record lists a doubt.", "r²SCAN+rVV10": -3.43, "rev-vdW-DF2": -2.69, "RPBE": -1.84}, {"member": "bare Co(0001)", "note": "Only a later part of the step has a saddle."}, {"member": "bare Cu(111)", "note": "Its own record lists a doubt.", "r²SCAN+rVV10": -0.74, "rev-vdW-DF2": 0.37, "RPBE": 1.76}, {"member": "bare Ir(111)", "note": "Its own record lists a doubt.", "r²SCAN+rVV10": -0.7, "rev-vdW-DF2": -0.05, "RPBE": 1.29}, {"member": "bare Mo(110)", "note": "Only a later part of the step has a saddle."}, {"member": "bare Pt(111)", "note": "The path rises with no saddle."}, {"member": "bare Rh(111)", "note": "Its own record lists a doubt.", "r²SCAN+rVV10": -1.27, "rev-vdW-DF2": -0.45, "RPBE": 1.18}, {"member": "bare Ru(0001)", "note": "Its own record lists a doubt.", "r²SCAN+rVV10": -2.28, "rev-vdW-DF2": -1.45, "RPBE": 0.26}, {"member": "bare Ta(110)", "note": "Its value was withheld."}, {"member": "bare TiN(100)", "note": "Its own record lists a doubt. The program warned of one of its states in rev-vdW-DF2 and RPBE.", "r²SCAN+rVV10": -4.56, "rev-vdW-DF2": -3.61, "RPBE": -2.13}, {"member": "bare W(110)", "note": "A path with no barrier was found."}, {"member": "bare monoclinic HfO₂(-111)", "note": "Only a later part of the step has a saddle."}, {"member": "bare α-Al₂O₃(0001)", "note": "Only a part of the step has a saddle."}], "agreement": {"margin": 0.03, "all methods but RPBE": {"on_each_member's_sign": {"agree": 5, "disagree": 1}, "on_each_pair's_order": {"agree": 14, "disagree": 1}}, "all methods": {"on_each_member's_sign": {"agree": 2, "disagree": 4}, "on_each_pair's_order": {"agree": 14, "disagree": 1}}, "rev-vdW-DF2 against r²SCAN+rVV10": {"on_each_member's_sign": {"agree": 5, "disagree": 1}, "on_each_pair's_order": {"agree": 14, "disagree": 1}, "mean_difference": 0.85, "mean_absolute_difference_as_percent_of_the_mean_size": 39.3, "mean_absolute_difference_in_changes_between_members_as_percent_of_their_mean_size": 10.4}, "RPBE against r²SCAN+rVV10": {"on_each_member's_sign": {"agree": 2, "disagree": 4}, "on_each_pair's_order": {"agree": 14, "disagree": 1}, "mean_difference": 2.25, "mean_absolute_difference_as_percent_of_the_mean_size": 104.0, "mean_absolute_difference_in_changes_between_members_as_percent_of_their_mean_size": 22.2}}}, {"quantity": "the adsorption energy, in eV", "methods_and_checks": [{"for": ["bare Al(111)", "bare Cu(111)", "bare Ir(111)", "bare Mo(110)", "bare Pt(111)", "bare Rh(111)", "bare Ru(0001)", "bare Ta(110)", "bare TiN(100)"], "about": "Plane-wave PAW DFT on slabs in the DFT code, with no zero-point terms. A learned potential proposed the structures, r²SCAN+rVV10 converged them, and any other method is a single point on those. This sort of step missed our check against measurements. Against 10 barriers from the gas to the dissociation of H₂, CH₄ and NH₃ on elemental metals, derived from experiments, r²SCAN+rVV10 was off by 0.34 eV on average (55% of their mean size), and too low in 9. Of 24 differences over 0.3 eV between those cases, r²SCAN+rVV10 had the right sign in 24, and was off by 0.26 eV (35%) on average. Most of the references are for a rigid face, where ours relaxes. That of H₂ on Ru is on the way in from the gas, where ours is a later saddle. No precursor was checked. RPBE has no dispersion term, so can put a state that dispersion binds, as it does a large adsorbed molecule, far too high. The methods' agreement is therefore also counted without it."}, {"for": ["bare Co(0001)"], "about": "Plane-wave PAW DFT on slabs in the DFT code, with no zero-point terms. A learned potential proposed the structures, r²SCAN+rVV10 converged them, and any other method is a single point on those. This sort of step missed our check against measurements. Against 10 barriers from the gas to the dissociation of H₂, CH₄ and NH₃ on elemental metals, derived from experiments, r²SCAN+rVV10 was off by 0.34 eV on average (55% of their mean size), and too low in 9. Of 24 differences over 0.3 eV between those cases, r²SCAN+rVV10 had the right sign in 24, and was off by 0.26 eV (35%) on average. Most of the references are for a rigid face, where ours relaxes. That of H₂ on Ru is on the way in from the gas, where ours is a later saddle. No precursor was checked. The methods' agreement is therefore also counted without them."}, {"for": ["bare monoclinic HfO₂(-111)", "bare α-Al₂O₃(0001)"], "about": "Plane-wave PAW DFT on slabs in the DFT code, with no zero-point terms. A learned potential proposed the structures, r²SCAN+rVV10 converged them, and any other method is a single point on those. This sort of step missed our check against measurements. Against 2 measured activation energies of water's and methanol's sticking on Si(001), with zero-point terms added, r²SCAN+rVV10 was off by 0.45 eV on average (123% of their mean size), and too low in each. On the same structures the error was 0.27 eV (74%) in HSE06-D3(BJ), 0.33 eV (92%) in rev-vdW-DF2, 0.15 eV (40%) in RPBE. An apparent activation energy of sticking is only a rough measure of the saddle's energy from the gas. No precursor was checked. RPBE has no dispersion term, so can put a state that dispersion binds, as it does a large adsorbed molecule, far too high. The methods' agreement is therefore also counted without it."}], "members": [{"member": "bare Al(111)", "note": "Its own record lists a doubt.", "r²SCAN+rVV10": -3.64, "rev-vdW-DF2": -2.96, "RPBE": -2.22}, {"member": "bare Co(0001)", "note": "Its own record lists a doubt. Its path starts with one bond already parted, for which no saddle was located.", "r²SCAN+rVV10": -1.83, "rev-vdW-DF2": -1.21, "RPBE": -0.29}, {"member": "bare Cu(111)", "note": "Its own record lists a doubt.", "r²SCAN+rVV10": -1.55, "rev-vdW-DF2": -0.82, "RPBE": 0.02}, {"member": "bare Ir(111)", "note": "Its own record lists a doubt.", "r²SCAN+rVV10": -1.14, "rev-vdW-DF2": -0.45, "RPBE": 0.52}, {"member": "bare Mo(110)", "note": "Its own record lists a doubt. Its path starts with one bond already parted, for which no saddle was located.", "r²SCAN+rVV10": -3.39, "rev-vdW-DF2": -2.59, "RPBE": -1.41}, {"member": "bare Pt(111)", "note": "Its own record lists a doubt.", "r²SCAN+rVV10": -0.64, "rev-vdW-DF2": -0.38, "RPBE": 0.34}, {"member": "bare Rh(111)", "note": "Its own record lists a doubt.", "r²SCAN+rVV10": -1.58, "rev-vdW-DF2": -0.88, "RPBE": 0.03}, {"member": "bare Ru(0001)", "note": "Its own record lists a doubt.", "r²SCAN+rVV10": -2.33, "rev-vdW-DF2": -1.5, "RPBE": 0.22}, {"member": "bare Ta(110)", "note": "Its own record lists a doubt.", "r²SCAN+rVV10": -4.0, "rev-vdW-DF2": -3.05, "RPBE": -2.38}, {"member": "bare TiN(100)", "note": "Its own record lists a doubt. The program warned of one of its states in rev-vdW-DF2 and RPBE.", "r²SCAN+rVV10": -5.27, "rev-vdW-DF2": -3.97, "RPBE": -2.96}, {"member": "bare monoclinic HfO₂(-111)", "note": "Its own record lists a doubt. Its path starts with one bond already parted, for which no saddle was located. A deeper minimum, in which a bond had already parted, isn't counted. Its barrier is out of a deeper well, in which a bond has already changed.", "r²SCAN+rVV10": -2.73, "HSE06-D3(BJ)": -2.64, "rev-vdW-DF2": -2.12, "RPBE": -0.76, "ωB97M-V": -2.76}, {"member": "bare α-Al₂O₃(0001)", "note": "Its own record lists a doubt. In its adsorbed state the surface is already a radical, so the gas has begun to react.", "r²SCAN+rVV10": -1.57, "HSE06-D3(BJ)": -1.42, "rev-vdW-DF2": -1.27, "RPBE": -0.69}], "agreement": {"margin": 0.03, "rev-vdW-DF2 against r²SCAN+rVV10": {"on_each_member's_sign": {"agree": 12, "disagree": 0}, "on_each_pair's_order": {"agree": 62, "disagree": 1, "too_close_to_tell": 3}, "mean_difference": 0.706, "mean_absolute_difference_as_percent_of_the_mean_size": 28.5, "mean_absolute_difference_in_changes_between_members_as_percent_of_their_mean_size": 19.1}, "HSE06-D3(BJ) against r²SCAN+rVV10": {"on_each_member's_sign": {"agree": 2, "disagree": 0}, "on_each_pair's_order": {"agree": 1, "disagree": 0}, "mean_difference": 0.12, "mean_absolute_difference_as_percent_of_the_mean_size": 5.6, "mean_absolute_difference_in_changes_between_members_as_percent_of_their_mean_size": 5.2}, "RPBE against r²SCAN+rVV10": {"on_each_member's_sign": {"agree": 7, "disagree": 3, "too_close_to_tell": 2}, "on_each_pair's_order": {"agree": 57, "disagree": 6, "too_close_to_tell": 3}, "mean_difference": 1.67, "mean_absolute_difference_as_percent_of_the_mean_size": 67.7, "mean_absolute_difference_in_changes_between_members_as_percent_of_their_mean_size": 35.2}}}, {"quantity": "the reaction energy, in eV", "methods_and_checks": [{"for": ["bare Al(111)", "bare Cu(111)", "bare Ir(111)", "bare Mo(110)", "bare Pt(111)", "bare Rh(111)", "bare Ru(0001)", "bare Ta(110)", "bare TiN(100)", "bare W(110)"], "about": "Plane-wave PAW DFT on slabs in the DFT code, with no zero-point terms. A learned potential proposed the structures, r²SCAN+rVV10 converged them, and any other method is a single point on those. This sort of step missed our check against measurements. Against 10 barriers from the gas to the dissociation of H₂, CH₄ and NH₃ on elemental metals, derived from experiments, r²SCAN+rVV10 was off by 0.34 eV on average (55% of their mean size), and too low in 9. Of 24 differences over 0.3 eV between those cases, r²SCAN+rVV10 had the right sign in 24, and was off by 0.26 eV (35%) on average. Most of the references are for a rigid face, where ours relaxes. That of H₂ on Ru is on the way in from the gas, where ours is a later saddle. No precursor was checked. RPBE has no dispersion term, so can put a state that dispersion binds, as it does a large adsorbed molecule, far too high. The methods' agreement is therefore also counted without it."}, {"for": ["bare Co(0001)"], "about": "Plane-wave PAW DFT on slabs in the DFT code, with no zero-point terms. A learned potential proposed the structures, r²SCAN+rVV10 converged them, and any other method is a single point on those. This sort of step missed our check against measurements. Against 10 barriers from the gas to the dissociation of H₂, CH₄ and NH₃ on elemental metals, derived from experiments, r²SCAN+rVV10 was off by 0.34 eV on average (55% of their mean size), and too low in 9. Of 24 differences over 0.3 eV between those cases, r²SCAN+rVV10 had the right sign in 24, and was off by 0.26 eV (35%) on average. Most of the references are for a rigid face, where ours relaxes. That of H₂ on Ru is on the way in from the gas, where ours is a later saddle. No precursor was checked. The methods' agreement is therefore also counted without them."}, {"for": ["bare monoclinic HfO₂(-111)", "bare α-Al₂O₃(0001)"], "about": "Plane-wave PAW DFT on slabs in the DFT code, with no zero-point terms. A learned potential proposed the structures, r²SCAN+rVV10 converged them, and any other method is a single point on those. This sort of step missed our check against measurements. Against 2 measured activation energies of water's and methanol's sticking on Si(001), with zero-point terms added, r²SCAN+rVV10 was off by 0.45 eV on average (123% of their mean size), and too low in each. On the same structures the error was 0.27 eV (74%) in HSE06-D3(BJ), 0.33 eV (92%) in rev-vdW-DF2, 0.15 eV (40%) in RPBE. An apparent activation energy of sticking is only a rough measure of the saddle's energy from the gas. No precursor was checked. RPBE has no dispersion term, so can put a state that dispersion binds, as it does a large adsorbed molecule, far too high. The methods' agreement is therefore also counted without it."}], "members": [{"member": "bare Al(111)", "note": "Its own record lists a doubt.", "r²SCAN+rVV10": -4.24, "rev-vdW-DF2": -3.65, "RPBE": -2.48}, {"member": "bare Co(0001)", "r²SCAN+rVV10": -2.39, "rev-vdW-DF2": -1.06, "RPBE": 0.4}, {"member": "bare Cu(111)", "note": "Its own record lists a doubt.", "r²SCAN+rVV10": -0.88, "rev-vdW-DF2": 0.25, "RPBE": 1.55}, {"member": "bare Ir(111)", "note": "Its own record lists a doubt.", "r²SCAN+rVV10": -0.9, "rev-vdW-DF2": -0.28, "RPBE": 0.96}, {"member": "bare Mo(110)", "note": "Other bonds changed too, so its value isn't this step's."}, {"member": "bare Pt(111)", "note": "Its own record lists a doubt.", "r²SCAN+rVV10": 0.14, "rev-vdW-DF2": 0.61, "RPBE": 1.71}, {"member": "bare Rh(111)", "note": "Its own record lists a doubt.", "r²SCAN+rVV10": -1.42, "rev-vdW-DF2": -0.57, "RPBE": 1.0}, {"member": "bare Ru(0001)", "note": "Its own record lists a doubt.", "r²SCAN+rVV10": -2.96, "rev-vdW-DF2": -2.09, "RPBE": -0.46}, {"member": "bare Ta(110)", "note": "Its own record lists a doubt.", "r²SCAN+rVV10": -6.74, "rev-vdW-DF2": -5.68, "RPBE": -4.39}, {"member": "bare TiN(100)", "note": "Its own record lists a doubt. The program warned of one of its states in rev-vdW-DF2 and RPBE.", "r²SCAN+rVV10": -7.08, "rev-vdW-DF2": -5.75, "RPBE": -4.5}, {"member": "bare W(110)", "note": "Its own record lists a doubt.", "r²SCAN+rVV10": -5.34, "rev-vdW-DF2": -4.47, "RPBE": -2.97}, {"member": "bare monoclinic HfO₂(-111)", "note": "Its value was withheld."}, {"member": "bare α-Al₂O₃(0001)", "note": "Its own record lists a doubt.", "r²SCAN+rVV10": -3.82, "HSE06-D3(BJ)": -3.53, "rev-vdW-DF2": -3.36, "RPBE": -1.97}], "agreement": {"margin": 0.03, "rev-vdW-DF2 against r²SCAN+rVV10": {"on_each_member's_sign": {"agree": 10, "disagree": 1}, "on_each_pair's_order": {"agree": 54, "disagree": 0, "too_close_to_tell": 1}, "mean_difference": 0.871, "mean_absolute_difference_as_percent_of_the_mean_size": 26.7, "mean_absolute_difference_in_changes_between_members_as_percent_of_their_mean_size": 12.9}, "RPBE against r²SCAN+rVV10": {"on_each_member's_sign": {"agree": 7, "disagree": 4}, "on_each_pair's_order": {"agree": 53, "disagree": 1, "too_close_to_tell": 1}, "mean_difference": 2.23, "mean_absolute_difference_as_percent_of_the_mean_size": 68.2, "mean_absolute_difference_in_changes_between_members_as_percent_of_their_mean_size": 15.7}}}]}